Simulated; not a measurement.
{"formula": "LaBi3Te6", "space_group": "P2_1/m", "property": "electric field gradients and quadrupole couplings", "method": {"name": "r²SCAN+rVV10", "program": "dft", "known_error": "In our tests on 74 crystals, 83 quadrupole couplings of various elements lay typically 10% from the measured ones, and within 25% four times in five, though small ones can be far off."}, "notes": ["The gradients are for atoms at rest. Vzz is the tensor's principal value of largest size. A coupling is the size of eQVzz/h, for the isotope's tabulated quadrupole moment Q (Stone, IAEA, INDC(NDS)-0833, 2021, and for Bi arXiv:2503.19488). A site's number counts its element's sites in the structure's order. The gradients are calculated with harder PAW data than usual, which can change the gradients at elements other than Bi by about a tenth.", "Spin–orbit coupling is left out, which can move the gradients at and beside Bi and Te. In our tests it moved some heavy elements' by next to nothing, and Bi's in Bi₂Se₃ by over half.", "The remaining notes are on the crystal's structure and ground state.", "The ground state's band edges weren't searched for again with spin–orbit coupling, so its gap with that may be too wide. The ground state's two gaps alone don't show whether spin–orbit coupling has inverted the bands.", "Without spin–orbit coupling, the gap in r²SCAN+rVV10 of a compound of Pb, Bi or Po can be far wider than the real one, as it is in PbTe and Bi₂Te₃.", "With spin–orbit coupling a gap in r²SCAN+rVV10 is usually too narrow, unless the bands are inverted, so it needn't be nearer the real one than the gap without."], "structure": {"cell": {"a": 13.141, "b": 4.403, "c": 13.132, "beta": 110.34}, "sites": [["La", "2e", 0.1959, 0.25, 0.0437], ["Bi", "2e", 0.3423, 0.25, 0.4501], ["Bi", "2e", 0.6028, 0.25, 0.1483], ["Bi", "2e", 0.9598, 0.25, 0.6953], ["Te", "2e", 0.1217, 0.25, 0.4759], ["Te", "2e", 0.2342, 0.25, 0.8005], ["Te", "2e", 0.5626, 0.25, 0.3862], ["Te", "2e", 0.6011, 0.25, 0.9201], ["Te", "2e", 0.7577, 0.25, 0.7478], ["Te", "2e", 0.9721, 0.25, 0.1081]], "relaxed_in": "r²SCAN+rVV10", "starting_structure": "a calculated one from the Alexandria database"}, "values": {"sites": {"La": {"Vzz_1e21_V_per_m2": -3.18, "asymmetry": 0.26, "isotope": "139La", "quadrupole_coupling_size_MHz": 15.8, "highest_NQR_line_MHz": 3.37}, "Bi1": {"Vzz_1e21_V_per_m2": -7.72, "asymmetry": 0.52, "Vzz_axis": "towards a neighbouring Te", "isotope": "209Bi", "quadrupole_coupling_size_MHz": 78.8, "highest_NQR_line_MHz": 12.8}, "Bi2": {"Vzz_1e21_V_per_m2": 2.21, "asymmetry": 0.63, "Vzz_axis": "at 62° to its shortest bond (to Te)", "isotope": "209Bi", "quadrupole_coupling_size_MHz": 22.6, "highest_NQR_line_MHz": 3.64}, "Bi3": {"Vzz_1e21_V_per_m2": -12.6, "asymmetry": 0.53, "Vzz_axis": "along a (towards a neighbouring Te)", "isotope": "209Bi", "quadrupole_coupling_size_MHz": 128, "highest_NQR_line_MHz": 20.9}, "Te1": {"Vzz_1e21_V_per_m2": -5.65, "asymmetry": 0.01}, "Te2": {"Vzz_1e21_V_per_m2": -40.2, "asymmetry": 0.16}, "Te3": {"Vzz_1e21_V_per_m2": -18.6, "asymmetry": 0.11}, "Te4": {"Vzz_1e21_V_per_m2": 21.0, "asymmetry": 0.58}, "Te5": {"Vzz_1e21_V_per_m2": 26.1, "asymmetry": 0.38}, "Te6": {"Vzz_1e21_V_per_m2": -13.0, "asymmetry": 0.66}}}, "ground_state": {"method": "r²SCAN+rVV10", "program": "dft", "energy_above_hull_meV_per_atom": 27, "magnetic_order": "none"}, "notes_on_the_results": {"notes": ["By Löwdin's projections, Bi1's p orbital along the axis of Vzz holds 0.87 electrons, and the two across it 0.84 each on average; Bi2's p orbital along the axis of Vzz holds 0.85 electrons, and the two across it 0.86 each on average; Bi3's p orbital along the axis of Vzz holds 0.88 electrons, and the two across it 0.85 each on average. These counts move charge from anions to cations, so they compare only between sites with like neighbours, and to about 0.03 electron. In our tests an imbalance of under 0.2 electron followed the gradient poorly."]}, "run_times": {"this_property": ["r²SCAN+rVV10 single point with electric field gradients (20 atoms, 56 k-points, 800 eV cutoff): 83 s on 16 vCPUs (AMD EPYC).", "r²SCAN+rVV10 single point (20 atoms, 56 k-points): 32 s on 16 vCPUs (AMD EPYC).", "Together these used 31 vCPU-minutes."]}}